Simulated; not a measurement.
{"formula": "Ca8Mg", "space_group": "I4/mmm", "property": "optical response and colour of a metal", "method": {"name": "r²SCAN", "program": "dft", "known_error": "In our tests on 21 metals, its reflectance near 633 nm missed the measured one by 4 percentage points in the median, but by 19 to 28 in copper, TiN and AuAl₂, and in an earlier test by 38 in VN."}, "notes": ["The spectrum is that of independent particles, without local fields or spin–orbit coupling. The free electrons' damping isn't calculated, but taken as 0.1 eV. The transitions between bands are smeared by 0.1 eV, and their lifetimes, which would smooth peaks and dips, are left out.", "A reflectance is a flat surface's at normal incidence, and the colour is that of its mirror reflection in daylight. They and ε are means over polarisations. The film is free-standing and has that mean ε, and the sunlight is AM1.5G. The sphere is far smaller than the wavelength, and a value for a range is a mean over photon energy.", "The lowest plasmon is taken as the first energy at which ε₁ rises through zero with an ε₂ under 2, or under 5 if that zero is sharp. The strongest peak of energy loss can lie far higher."], "values": {"unscreened_plasma_energy_of_free_electrons_eV": 3.66, "least_unscreened_plasma_energy_over_polarisations_eV": 3.45, "polarisation_of_plasmon_and_onset": "along c", "lowest_plasmon_eV": 4.39, "interband_onset_eV": null, "width_of_clear_window_above_plasmon_eV": 0.0, "reflectance_percent": {"450 nm": 70, "550 nm": 78, "633 nm": 79, "650 nm": 79}, "permittivity_at_633_nm": {"ε1": -9.8, "ε2": 4.5}, "interband_ε2": {"0.5 eV": 57, "0.75 eV": 25, "1 eV": 19, "1.25 eV": 15, "1.5 eV": 8.9, "2 eV": 4.0, "3 eV": 1.7, "5 eV": 3.1}, "plasmonic_quality_−ε1/ε2_at_633_nm": 2.2, "colour_CIELAB": {"L*": 91, "a*": -2, "b*": 7, "C*": 7}, "sunlight_absorbed_by_an_opaque_piece_percent": 23, "daylight_through_a_10_nm_film_percent": 63, "width_of_hyperbolic_range_eV": 0.0, "absorption_of_a_small_sphere_in_water_um2_per_um3": {"400 to 700 nm": 77, "700 to 1350 nm": 5.1}, "mean_interband_ε2_from_800_to_2500_nm": 22}, "structure": {"cell": {"a": 11.581, "c": 5.392}, "sites": [["Ca", "8h", 0.3401, 0.3401, 0], ["Ca", "8i", 0.3281, 0, 0], ["Mg", "2a", 0, 0, 0]], "relaxed_in": "r²SCAN", "starting_structure": "a calculated one from the Alexandria database"}, "ground_state": {"method": "r²SCAN", "program": "dft", "energy_above_hull_meV_per_atom": 26, "magnetic_order": "none"}, "notes_on_the_results": {"notes": ["The free electrons' plasma energy is 3.66 eV (3.5 across c and 4.0 along c). The plasmon is given for light polarised along c, where the crystal conducts best. With the transitions between bands, the lowest plasmon lies at 4.39 eV, where that polarisation's ε₁ rises through zero and ε₂, with the free electrons' part, is 1.7. By axis, the lowest plasmons are: 4.28 eV across c and 4.39 eV along c.", "Up to 8 eV, the mean ε₂ of the transitions between bands has local peaks of 2.4 at 3.3 eV and 3.2 at 5.1 eV. For light polarised along c, the ε₂ of the transitions between bands is already over 1 at 0.3 eV, the lowest energy that is looked at, so no onset is given. It is over 1 at the plasmon, so no clear window, in which it would stay under 1, opens there.", "At 633 nm, depending on the polarisation, it reflects 80% across c and 77% along c, a contrast of 2 points by the unrounded values.", "Between 0.5 and 5 eV, a small sphere of it in water absorbs with its most prominent peak at 2.78 eV, where its cross-section for each volume is 181 μm² per μm³ and ε is −3.3 + 1.6i. The sphere's plasmon needs ε₁ near −3.5 and a small ε₂.", "From 4.29 eV to 4.38 eV, ε₁ is negative for one polarisation and positive for another. But to count as hyperbolic it has to be larger in size than ε₂ in both, and no such range is 0.05 eV wide. Within that stretch it comes nearest at 4.33 eV, where ε is 0.09 + 1.7i across c and −0.07 + 1.7i along c."]}, "run_times": {"this_property": ["r²SCAN single point with independent-particle optics (9 atoms, 160 k-points, 80-point k-mesh for the optics, 183 bands, k·p interpolation between the k-points): 67 s on 4 vCPUs (AMD EPYC)."]}}